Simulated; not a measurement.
{"series": "N on the O site of amorphous SiO₂ in a stack of SiO₂ on GaN(1-100), by its depth at interface 2, GaN(1-100) under SiO₂", "what_changes": "its depth, and with it the local bonds and strain, and the potential of any built-in field, which in a glass is an accident of this small cell", "about": "These values are gathered from the members' own records, and the series may have further members that aren't given here. A pair of members is compared in the methods that have both. The methods disagree on it if two put it in opposite orders, each by more than any stated margin, and it's otherwise too close to tell if one is within that margin. Signs are counted likewise. A percentage is null where the mean size is within the margin. Agreement between methods doesn't show that they're right.", "quantities": [{"quantity": "the level +1/0, in eV over the valence edge of GaN", "methods_and_checks": ["Plane-wave PAW DFT, with waves that fade out about a cutoff of 510 eV and end at 561, the one k-point (¼, ¼, ¼) and 0.01 eV of Gaussian smearing. The meta-GGA r²SCAN and the screened hybrid HSE06 each relaxed all the atoms, at a fixed lattice. Each cell is a periodic stack of 200 to 350 atoms or so, and a charge's images are corrected for in a model of layered dielectrics. Each charge has the lowest form that a search found near that site with the charge kept at the defect. Where a level lies outside the stack's gap, one of its charges is only metastable, and may lie several eV over a form that gives its carrier to the bands. A layer's band edges are calculated apart, in the same functional on a k-mesh, and lined up by the potential at its inner atoms. They are the bulk material's, and lack a thin layer's confinement, though a monolayer's are those of the lone sheet. A crystal's have r²SCAN's shift from spin–orbit coupling, which nothing else has, and a glass's lie in the tails of its bands. Against 10 measured levels of dangling bonds at Si and SiC under SiO₂, HSE06 was 0.58 eV off on average (28% of the gap). That failed our check, as it did no better between like cases than predicting no change. On Si its +1/0 levels were on average 0.31 eV too low (28%), and its 0/−1 levels 0.13 eV too high (12%). On SiC those of a C adatom over a second-layer C, which may not be the measured centre, were 2.01 eV too high (62%). On the hollow site, which was tried afterwards, its +1/0 level was 0.43 eV too low (13%), and its 0/−1 level 0.92 eV too high (28%). Against 46 measured levels of main-group defects in bulk crystals, placed in the middle of such stacks' channels, HSE06 gave a value for 43, and was 0.13 eV off on average (7% of the gap). That missed our marks, but beat predicting no change between like cases. Against 24 measured levels of transition metals placed likewise, HSE06 was 0.18 eV off on average (13% of the gap). That passed our check. Against 9 measured levels in insulators, which are less surely assigned, HSE06 gave a value for 7, and was 0.54 eV off on average (8% of the insulator's calculated gap), mostly too low. That missed our marks, but beat predicting no change between like cases. Against 36 measured valence offsets at insulators, HSE06 was 0.73 eV off on average (36% of their size), mostly too low. That missed our marks, but beat predicting no change between like cases. HSE06's isotropic hyperfine couplings were a median of 22% from 9 measured ones. That missed our marks, but beat predicting no change between like cases."], "members": [{"member": "5.6 Å into the amorphous SiO₂ from interface 2, GaN(1-100) under SiO₂ (at O264, which was bonded to two Si)", "HSE06": 0.11, "HISS": 0.49, "TASK": -0.28}, {"member": "2.4 Å into the amorphous SiO₂ from interface 2, GaN(1-100) under SiO₂ (at O238, which was bonded to two Si)", "HSE06": 0.26, "HISS": 0.6, "TASK": -0.11, "r²SCAN": -0.18}, {"member": "1.7 Å into the amorphous SiO₂ from interface 2, GaN(1-100) under SiO₂ (at O230, which was bonded to two Si)", "HSE06": 0.62, "HISS": 0.8, "TASK": -0.05, "r²SCAN": -0.06}, {"member": "0.9 Å into the amorphous SiO₂ from interface 2, GaN(1-100) under SiO₂ (at O206, which was bonded to one Ga and one Si)", "note": "A cell of twice the area moves HSE06's energy of charge +2 by -0.17 eV, so the values aren't converged to better than that.", "HSE06": 1.53, "HISS": 1.75, "TASK": 0.68, "r²SCAN": 0.75}], "agreement": {"margin": 0.05, "HISS against HSE06": {"on_each_member's_sign": {"agree": 4, "disagree": 0}, "on_each_pair's_order": {"agree": 6, "disagree": 0}, "mean_difference": 0.28, "mean_absolute_difference_as_percent_of_the_mean_size": 44.4, "mean_absolute_difference_in_changes_between_members_as_percent_of_their_mean_size": 15.6}, "TASK against HSE06": {"on_each_member's_sign": {"agree": 1, "disagree": 2, "too_close_to_tell": 1}, "on_each_pair's_order": {"agree": 6, "disagree": 0}, "mean_difference": -0.57, "mean_absolute_difference_as_percent_of_the_mean_size": 90.5, "mean_absolute_difference_in_changes_between_members_as_percent_of_their_mean_size": 37.2}, "r²SCAN against HSE06": {"on_each_member's_sign": {"agree": 1, "disagree": 2}, "on_each_pair's_order": {"agree": 3, "disagree": 0}, "mean_difference": -0.633, "mean_absolute_difference_as_percent_of_the_mean_size": 78.8, "mean_absolute_difference_in_changes_between_members_as_percent_of_their_mean_size": 26.8}}}, {"quantity": "the level 0/−1, in eV over the valence edge of GaN", "methods_and_checks": ["Plane-wave PAW DFT, with waves that fade out about a cutoff of 510 eV and end at 561, the one k-point (¼, ¼, ¼) and 0.01 eV of Gaussian smearing. The meta-GGA r²SCAN and the screened hybrid HSE06 each relaxed all the atoms, at a fixed lattice. Each cell is a periodic stack of 200 to 350 atoms or so, and a charge's images are corrected for in a model of layered dielectrics. Each charge has the lowest form that a search found near that site with the charge kept at the defect. Where a level lies outside the stack's gap, one of its charges is only metastable, and may lie several eV over a form that gives its carrier to the bands. A layer's band edges are calculated apart, in the same functional on a k-mesh, and lined up by the potential at its inner atoms. They are the bulk material's, and lack a thin layer's confinement, though a monolayer's are those of the lone sheet. A crystal's have r²SCAN's shift from spin–orbit coupling, which nothing else has, and a glass's lie in the tails of its bands. Against 10 measured levels of dangling bonds at Si and SiC under SiO₂, HSE06 was 0.58 eV off on average (28% of the gap). That failed our check, as it did no better between like cases than predicting no change. On Si its +1/0 levels were on average 0.31 eV too low (28%), and its 0/−1 levels 0.13 eV too high (12%). On SiC those of a C adatom over a second-layer C, which may not be the measured centre, were 2.01 eV too high (62%). On the hollow site, which was tried afterwards, its +1/0 level was 0.43 eV too low (13%), and its 0/−1 level 0.92 eV too high (28%). Against 46 measured levels of main-group defects in bulk crystals, placed in the middle of such stacks' channels, HSE06 gave a value for 43, and was 0.13 eV off on average (7% of the gap). That missed our marks, but beat predicting no change between like cases. Against 24 measured levels of transition metals placed likewise, HSE06 was 0.18 eV off on average (13% of the gap). That passed our check. Against 9 measured levels in insulators, which are less surely assigned, HSE06 gave a value for 7, and was 0.54 eV off on average (8% of the insulator's calculated gap), mostly too low. That missed our marks, but beat predicting no change between like cases. Against 36 measured valence offsets at insulators, HSE06 was 0.73 eV off on average (36% of their size), mostly too low. That missed our marks, but beat predicting no change between like cases. HSE06's isotropic hyperfine couplings were a median of 22% from 9 measured ones. That missed our marks, but beat predicting no change between like cases."], "members": [{"member": "5.6 Å into the amorphous SiO₂ from interface 2, GaN(1-100) under SiO₂ (at O264, which was bonded to two Si)", "HSE06": 2.56, "HISS": 3.12, "TASK": 2.02, "r²SCAN": 1.99}, {"member": "2.4 Å into the amorphous SiO₂ from interface 2, GaN(1-100) under SiO₂ (at O238, which was bonded to two Si)", "HSE06": 2.79, "HISS": 3.29, "TASK": 2.37, "r²SCAN": 2.25}, {"member": "1.7 Å into the amorphous SiO₂ from interface 2, GaN(1-100) under SiO₂ (at O230, which was bonded to two Si)", "HSE06": 2.36, "HISS": 2.82, "TASK": 1.93, "r²SCAN": 1.83}, {"member": "0.9 Å into the amorphous SiO₂ from interface 2, GaN(1-100) under SiO₂ (at O206, which was bonded to one Ga and one Si)", "note": "A cell of twice the area moves HSE06's energy of charge +2 by -0.17 eV, so the values aren't converged to better than that.", "HSE06": 2.93, "HISS": 3.5, "TASK": 2.38, "r²SCAN": 2.34}], "agreement": {"margin": 0.05, "HISS against HSE06": {"on_each_member's_sign": {"agree": 4, "disagree": 0}, "on_each_pair's_order": {"agree": 6, "disagree": 0}, "mean_difference": 0.522, "mean_absolute_difference_as_percent_of_the_mean_size": 19.6, "mean_absolute_difference_in_changes_between_members_as_percent_of_their_mean_size": 20.1}, "TASK against HSE06": {"on_each_member's_sign": {"agree": 4, "disagree": 0}, "on_each_pair's_order": {"agree": 5, "disagree": 0, "too_close_to_tell": 1}, "mean_difference": -0.485, "mean_absolute_difference_as_percent_of_the_mean_size": 18.2, "mean_absolute_difference_in_changes_between_members_as_percent_of_their_mean_size": 25.8}, "r²SCAN against HSE06": {"on_each_member's_sign": {"agree": 4, "disagree": 0}, "on_each_pair's_order": {"agree": 6, "disagree": 0}, "mean_difference": -0.558, "mean_absolute_difference_as_percent_of_the_mean_size": 21.0, "mean_absolute_difference_in_changes_between_members_as_percent_of_their_mean_size": 10.8}}}, {"quantity": "the formation energy of charge +1, in eV, with atoms exchanged with their elements and the Fermi level at the valence edge of GaN", "methods_and_checks": ["Plane-wave PAW DFT, with waves that fade out about a cutoff of 510 eV and end at 561, the one k-point (¼, ¼, ¼) and 0.01 eV of Gaussian smearing. The meta-GGA r²SCAN and the screened hybrid HSE06 each relaxed all the atoms, at a fixed lattice. Each cell is a periodic stack of 200 to 350 atoms or so, and a charge's images are corrected for in a model of layered dielectrics. Each charge has the lowest form that a search found near that site with the charge kept at the defect. Where a level lies outside the stack's gap, one of its charges is only metastable, and may lie several eV over a form that gives its carrier to the bands. A layer's band edges are calculated apart, in the same functional on a k-mesh, and lined up by the potential at its inner atoms. They are the bulk material's, and lack a thin layer's confinement, though a monolayer's are those of the lone sheet. A crystal's have r²SCAN's shift from spin–orbit coupling, which nothing else has, and a glass's lie in the tails of its bands. Against 10 measured levels of dangling bonds at Si and SiC under SiO₂, HSE06 was 0.58 eV off on average (28% of the gap). That failed our check, as it did no better between like cases than predicting no change. On Si its +1/0 levels were on average 0.31 eV too low (28%), and its 0/−1 levels 0.13 eV too high (12%). On SiC those of a C adatom over a second-layer C, which may not be the measured centre, were 2.01 eV too high (62%). On the hollow site, which was tried afterwards, its +1/0 level was 0.43 eV too low (13%), and its 0/−1 level 0.92 eV too high (28%). Against 46 measured levels of main-group defects in bulk crystals, placed in the middle of such stacks' channels, HSE06 gave a value for 43, and was 0.13 eV off on average (7% of the gap). That missed our marks, but beat predicting no change between like cases. Against 24 measured levels of transition metals placed likewise, HSE06 was 0.18 eV off on average (13% of the gap). That passed our check. Against 9 measured levels in insulators, which are less surely assigned, HSE06 gave a value for 7, and was 0.54 eV off on average (8% of the insulator's calculated gap), mostly too low. That missed our marks, but beat predicting no change between like cases. Against 36 measured valence offsets at insulators, HSE06 was 0.73 eV off on average (36% of their size), mostly too low. That missed our marks, but beat predicting no change between like cases. HSE06's isotropic hyperfine couplings were a median of 22% from 9 measured ones. That missed our marks, but beat predicting no change between like cases."], "members": [{"member": "5.6 Å into the amorphous SiO₂ from interface 2, GaN(1-100) under SiO₂ (at O264, which was bonded to two Si)", "HSE06": 5.33, "HISS": 5.03}, {"member": "2.4 Å into the amorphous SiO₂ from interface 2, GaN(1-100) under SiO₂ (at O238, which was bonded to two Si)", "HSE06": 5.06, "HISS": 4.88, "r²SCAN": 5.39}, {"member": "1.7 Å into the amorphous SiO₂ from interface 2, GaN(1-100) under SiO₂ (at O230, which was bonded to two Si)", "HSE06": 4.68, "HISS": 4.66, "r²SCAN": 5.26}, {"member": "0.9 Å into the amorphous SiO₂ from interface 2, GaN(1-100) under SiO₂ (at O206, which was bonded to one Ga and one Si)", "note": "A cell of twice the area moves HSE06's energy of charge +2 by -0.17 eV, so the values aren't converged to better than that.", "HSE06": 3.44, "HISS": 3.33, "r²SCAN": 4.13}], "agreement": {"margin": 0.05, "all methods": {"on_each_member's_sign": {"agree": 4, "disagree": 0}, "on_each_pair's_order": {"agree": 6, "disagree": 0}}, "HISS against HSE06": {"on_each_member's_sign": {"agree": 4, "disagree": 0}, "on_each_pair's_order": {"agree": 6, "disagree": 0}, "mean_difference": -0.152, "mean_absolute_difference_as_percent_of_the_mean_size": 3.3, "mean_absolute_difference_in_changes_between_members_as_percent_of_their_mean_size": 15.0}, "r²SCAN against HSE06": {"on_each_member's_sign": {"agree": 3, "disagree": 0}, "on_each_pair's_order": {"agree": 3, "disagree": 0}, "mean_difference": 0.533, "mean_absolute_difference_as_percent_of_the_mean_size": 12.1, "mean_absolute_difference_in_changes_between_members_as_percent_of_their_mean_size": 22.2}}}, {"quantity": "the formation energy of charge 0, in eV, with atoms exchanged with their elements", "methods_and_checks": ["Plane-wave PAW DFT, with waves that fade out about a cutoff of 510 eV and end at 561, the one k-point (¼, ¼, ¼) and 0.01 eV of Gaussian smearing. The meta-GGA r²SCAN and the screened hybrid HSE06 each relaxed all the atoms, at a fixed lattice. Each cell is a periodic stack of 200 to 350 atoms or so, and a charge's images are corrected for in a model of layered dielectrics. Each charge has the lowest form that a search found near that site with the charge kept at the defect. Where a level lies outside the stack's gap, one of its charges is only metastable, and may lie several eV over a form that gives its carrier to the bands. A layer's band edges are calculated apart, in the same functional on a k-mesh, and lined up by the potential at its inner atoms. They are the bulk material's, and lack a thin layer's confinement, though a monolayer's are those of the lone sheet. A crystal's have r²SCAN's shift from spin–orbit coupling, which nothing else has, and a glass's lie in the tails of its bands. Against 10 measured levels of dangling bonds at Si and SiC under SiO₂, HSE06 was 0.58 eV off on average (28% of the gap). That failed our check, as it did no better between like cases than predicting no change. On Si its +1/0 levels were on average 0.31 eV too low (28%), and its 0/−1 levels 0.13 eV too high (12%). On SiC those of a C adatom over a second-layer C, which may not be the measured centre, were 2.01 eV too high (62%). On the hollow site, which was tried afterwards, its +1/0 level was 0.43 eV too low (13%), and its 0/−1 level 0.92 eV too high (28%). Against 46 measured levels of main-group defects in bulk crystals, placed in the middle of such stacks' channels, HSE06 gave a value for 43, and was 0.13 eV off on average (7% of the gap). That missed our marks, but beat predicting no change between like cases. Against 24 measured levels of transition metals placed likewise, HSE06 was 0.18 eV off on average (13% of the gap). That passed our check. Against 9 measured levels in insulators, which are less surely assigned, HSE06 gave a value for 7, and was 0.54 eV off on average (8% of the insulator's calculated gap), mostly too low. That missed our marks, but beat predicting no change between like cases. Against 36 measured valence offsets at insulators, HSE06 was 0.73 eV off on average (36% of their size), mostly too low. That missed our marks, but beat predicting no change between like cases. HSE06's isotropic hyperfine couplings were a median of 22% from 9 measured ones. That missed our marks, but beat predicting no change between like cases."], "members": [{"member": "5.6 Å into the amorphous SiO₂ from interface 2, GaN(1-100) under SiO₂ (at O264, which was bonded to two Si)", "HSE06": 5.43, "HISS": 5.53, "r²SCAN": 5.35}, {"member": "2.4 Å into the amorphous SiO₂ from interface 2, GaN(1-100) under SiO₂ (at O238, which was bonded to two Si)", "HSE06": 5.32, "HISS": 5.48, "r²SCAN": 5.21}, {"member": "1.7 Å into the amorphous SiO₂ from interface 2, GaN(1-100) under SiO₂ (at O230, which was bonded to two Si)", "HSE06": 5.3, "HISS": 5.46, "r²SCAN": 5.2}, {"member": "0.9 Å into the amorphous SiO₂ from interface 2, GaN(1-100) under SiO₂ (at O206, which was bonded to one Ga and one Si)", "note": "A cell of twice the area moves HSE06's energy of charge +2 by -0.17 eV, so the values aren't converged to better than that.", "HSE06": 4.97, "HISS": 5.08, "r²SCAN": 4.88}], "agreement": {"margin": 0.05, "all methods": {"on_each_member's_sign": {"agree": 4, "disagree": 0}, "on_each_pair's_order": {"agree": 4, "disagree": 0, "too_close_to_tell": 2}}, "HISS against HSE06": {"on_each_member's_sign": {"agree": 4, "disagree": 0}, "on_each_pair's_order": {"agree": 4, "disagree": 0, "too_close_to_tell": 2}, "mean_difference": 0.133, "mean_absolute_difference_as_percent_of_the_mean_size": 2.5, "mean_absolute_difference_in_changes_between_members_as_percent_of_their_mean_size": 16.4}, "r²SCAN against HSE06": {"on_each_member's_sign": {"agree": 4, "disagree": 0}, "on_each_pair's_order": {"agree": 5, "disagree": 0, "too_close_to_tell": 1}, "mean_difference": -0.095, "mean_absolute_difference_as_percent_of_the_mean_size": 1.8, "mean_absolute_difference_in_changes_between_members_as_percent_of_their_mean_size": 7.1}}}, {"quantity": "the formation energy of charge −1, in eV, with atoms exchanged with their elements and the Fermi level at the valence edge of GaN", "methods_and_checks": ["Plane-wave PAW DFT, with waves that fade out about a cutoff of 510 eV and end at 561, the one k-point (¼, ¼, ¼) and 0.01 eV of Gaussian smearing. The meta-GGA r²SCAN and the screened hybrid HSE06 each relaxed all the atoms, at a fixed lattice. Each cell is a periodic stack of 200 to 350 atoms or so, and a charge's images are corrected for in a model of layered dielectrics. Each charge has the lowest form that a search found near that site with the charge kept at the defect. Where a level lies outside the stack's gap, one of its charges is only metastable, and may lie several eV over a form that gives its carrier to the bands. A layer's band edges are calculated apart, in the same functional on a k-mesh, and lined up by the potential at its inner atoms. They are the bulk material's, and lack a thin layer's confinement, though a monolayer's are those of the lone sheet. A crystal's have r²SCAN's shift from spin–orbit coupling, which nothing else has, and a glass's lie in the tails of its bands. Against 10 measured levels of dangling bonds at Si and SiC under SiO₂, HSE06 was 0.58 eV off on average (28% of the gap). That failed our check, as it did no better between like cases than predicting no change. On Si its +1/0 levels were on average 0.31 eV too low (28%), and its 0/−1 levels 0.13 eV too high (12%). On SiC those of a C adatom over a second-layer C, which may not be the measured centre, were 2.01 eV too high (62%). On the hollow site, which was tried afterwards, its +1/0 level was 0.43 eV too low (13%), and its 0/−1 level 0.92 eV too high (28%). Against 46 measured levels of main-group defects in bulk crystals, placed in the middle of such stacks' channels, HSE06 gave a value for 43, and was 0.13 eV off on average (7% of the gap). That missed our marks, but beat predicting no change between like cases. Against 24 measured levels of transition metals placed likewise, HSE06 was 0.18 eV off on average (13% of the gap). That passed our check. Against 9 measured levels in insulators, which are less surely assigned, HSE06 gave a value for 7, and was 0.54 eV off on average (8% of the insulator's calculated gap), mostly too low. That missed our marks, but beat predicting no change between like cases. Against 36 measured valence offsets at insulators, HSE06 was 0.73 eV off on average (36% of their size), mostly too low. That missed our marks, but beat predicting no change between like cases. HSE06's isotropic hyperfine couplings were a median of 22% from 9 measured ones. That missed our marks, but beat predicting no change between like cases."], "members": [{"member": "5.6 Å into the amorphous SiO₂ from interface 2, GaN(1-100) under SiO₂ (at O264, which was bonded to two Si)", "HSE06": 7.99, "HISS": 8.65, "r²SCAN": 7.34}, {"member": "2.4 Å into the amorphous SiO₂ from interface 2, GaN(1-100) under SiO₂ (at O238, which was bonded to two Si)", "HSE06": 8.11, "HISS": 8.77, "r²SCAN": 7.47}, {"member": "1.7 Å into the amorphous SiO₂ from interface 2, GaN(1-100) under SiO₂ (at O230, which was bonded to two Si)", "HSE06": 7.66, "HISS": 8.28, "r²SCAN": 7.02}, {"member": "0.9 Å into the amorphous SiO₂ from interface 2, GaN(1-100) under SiO₂ (at O206, which was bonded to one Ga and one Si)", "note": "A cell of twice the area moves HSE06's energy of charge +2 by -0.17 eV, so the values aren't converged to better than that.", "HSE06": 7.89, "HISS": 8.58, "r²SCAN": 7.22}], "agreement": {"margin": 0.05, "all methods": {"on_each_member's_sign": {"agree": 4, "disagree": 0}, "on_each_pair's_order": {"agree": 6, "disagree": 0}}, "HISS against HSE06": {"on_each_member's_sign": {"agree": 4, "disagree": 0}, "on_each_pair's_order": {"agree": 6, "disagree": 0}, "mean_difference": 0.657, "mean_absolute_difference_as_percent_of_the_mean_size": 8.3, "mean_absolute_difference_in_changes_between_members_as_percent_of_their_mean_size": 14.5}, "r²SCAN against HSE06": {"on_each_member's_sign": {"agree": 4, "disagree": 0}, "on_each_pair's_order": {"agree": 6, "disagree": 0}, "mean_difference": -0.65, "mean_absolute_difference_as_percent_of_the_mean_size": 8.2, "mean_absolute_difference_in_changes_between_members_as_percent_of_their_mean_size": 6.9}}}]}